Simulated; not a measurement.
{"material": "amorphous Ta₀.₉Al₀.₁O₂.₀₆N₀.₂₃ on 4H-SiC", "family": "amorphous insulators on GaN and silicon carbide", "design": {"channel": "4H-SiC", "host": "Ta", "guest": "Al", "share": 0.1, "nitrogen": 0.1}, "what": "one cell of amorphous Ta₀.₉Al₀.₁O₂.₀₆N₀.₂₃", "formula": "Al3Ta28N7O64", "method": "Quenched from the melt with the learned potential PET-MAD, which also gave the vibrations, and relaxed with its cell in r²SCAN (our DFT code). The gap with vibrations is from one snapshot, so its difference from the gap at rest is noisy. A gap is at Γ. It passes over one filled level for every 20 anions, and up to as many empty ones that are spread over fewer than ten atoms. The optical permittivity is from r²SCAN in VASP.", "check_against_measurements": {"summary": "Barriers for holes were compared with 18 photoemission values from three groups, mostly of simple oxides on GaN. A change of insulator within one group's values was 0.63 eV off, against 1.03 eV for predicting no change, but among the metal oxides alone it was hardly better than predicting no change. Barriers for electrons failed the same check (1.6 eV off, no better than no change), and oxynitrides, the interface's own dipole and the other properties are unchecked.", "properties": {"barrier for holes": {"bar": "missed, with an error in a change of 0.63 eV, where 0.5 was allowed and predicting no change gives 1.03", "least_change_taken_as_resolved": "0.65 eV"}}, "failed": {"barrier for electrons": "an error in a change of 1.63 eV, against a bar of 0.50 and 1.60 for predicting no change"}}, "known_limit": "Against 12 measured cases on GaN and SiC, ten of this method's conduction edges were within about 0.8 eV, as often high as low. MgO's was about 3 eV too low, and that of an oxide of Al and Ti 1.5 eV too high. So a change in the barrier for electrons between insulators was no better than predicting none.", "caveats": ["By our own rule, a cell is partly crystallised if its cations' strongest Bragg peak is over half a perfect crystal's. Glassy ones have 0.15 to 0.4 of it, and some lie between.", "The hybrid's gaps of these glasses can miss those of real films by about 2 eV either way. Silica's is 9.9 eV against a measured 8.9 (Afanas'ev and Stesmans, 2000), and MgO's barriers on GaN are 2.3 eV for holes and 0.1 for electrons, against a measured 1.2 and 2.8 (Supardan and colleagues, 2019)."], "quench_ps": 13.8, "partly_crystallised": false, "density_g_cm3": 6.629, "optical_permittivity_zz": 3.928, "gap_ev": {"r2scan": 3.453, "hse06": 4.293, "dielectric_dependent_pbe0": 5.083, "dielectric_dependent_pbe0_with_vibrations": 4.917}, "cations": {"Al": {"anions_around": 4.0, "median_bond_angstrom": 1.741}, "Ta": {"anions_around": 5.429, "median_bond_angstrom": 1.961}}, "largest_force_left_ev_angstrom": 0.045, "structure_from_learned_potential": {"lattice_angstrom": [[11.661, 0.0, 0.0], [0.0, 11.661, 0.0], [0.0, 0.0, 11.661]], "sites_fractional": [["O", 0.6326, 0.3845, 0.1079], ["Ta", 0.4597, 0.7839, 0.3861], ["Ta", 0.0709, 0.2529, 0.7936], ["O", 0.4642, 0.7365, 0.2295], ["Ta", 0.349, 0.1686, 0.2105], ["O", 0.1433, 0.5149, 0.5644], ["O", 0.3843, 0.2132, 0.5002], ["Ta", 0.8629, 0.171, 0.1837], ["O", 0.975, 0.855, 0.2613], ["O", 0.0144, 0.644, 0.977], ["Ta", 0.1916, 0.5566, 0.407], ["O", 0.0468, 0.8623, 0.7196], ["O", 0.6707, 0.6811, 0.8259], ["O", 0.6579, 0.3274, 0.8953], ["O", 0.8516, 0.2597, 0.5086], ["Ta", 0.2268, 0.38, 0.0296], ["O", 0.2667, 0.6149, 0.2641], ["N", 0.0616, 0.4626, 0.8082], ["Ta", 0.3243, 0.6165, 0.8963], ["O", 0.772, 0.4887, 0.5448], ["O", 0.2843, 0.5401, 0.0522], ["Ta", 0.7875, 0.9542, 0.9575], ["O", 0.472, 0.2289, 0.739], ["O", 0.9325, 0.6932, 0.7882], ["N", 0.9243, 0.2916, 0.7395], ["O", 0.8405, 0.4772, 0.9798], ["O", 0.0476, 0.4843, 0.3584], ["O", 0.5251, 0.9295, 0.3777], ["O", 0.2465, 0.4072, 0.3702], ["O", 0.6882, 0.2482, 0.6816], ["Ta", 0.6156, 0.1929, 0.8328], ["Ta", 0.8091, 0.3433, 0.6446], ["Ta", 0.5414, 0.7896, 0.8962], ["N", 0.9413, 0.8723, 0.9867], ["O", 0.793, 0.7416, 0.608], ["O", 0.4504, 0.6608, 0.0042], ["O", 0.448, 0.6807, 0.7941], ["Ta", 0.0982, 0.3367, 0.318], ["O", 0.551, 0.8818, 0.7663], ["Ta", 0.8083, 0.1077, 0.4695], ["O", 0.3014, 0.0717, 0.8467], ["O", 0.5794, 0.6652, 0.407], ["O", 0.135, 0.3903, 0.154], ["O", 0.6688, 0.8515, 0.9842], ["O", 0.1473, 0.9145, 0.9019], ["Ta", 0.198, 0.1049, 0.45], ["Ta", 0.4894, 0.0828, 0.4404], ["O", 0.8587, 0.0692, 0.3282], ["O", 0.8122, 0.4957, 0.7506], ["Ta", 0.8892, 0.8665, 0.6634], ["Ta", 0.9363, 0.5468, 0.874], ["O", 0.2892, 0.4538, 0.8679], ["Ta", 0.1893, 0.47, 0.7091], ["O", 0.3419, 0.0621, 0.3534], ["N", 0.2038, 0.2977, 0.6968], ["Ta", 0.3953, 0.6019, 0.1692], ["O", 0.2032, 0.7117, 0.9092], ["O", 0.0093, 0.0882, 0.143], ["Ta", 0.6428, 0.5201, 0.447], ["O", 0.6458, 0.1185, 0.4588], ["O", 0.7105, 0.4767, 0.3063], ["N", 0.8634, 0.9933, 0.5691], ["O", 0.1072, 0.7059, 0.41], ["O", 0.4588, 0.7772, 0.5662], ["Ta", 0.6098, 0.3512, 0.2597], ["Ta", 0.7206, 0.62, 0.6912], ["O", 0.4723, 0.4806, 0.2246], ["O", 0.2746, 0.6147, 0.7224], ["Al", 0.3963, 0.0333, 0.9586], ["O", 0.8043, 0.0235, 0.1012], ["Ta", 0.0155, 0.9303, 0.1302], ["Ta", 0.3622, 0.2832, 0.6425], ["O", 0.8301, 0.2528, 0.0528], ["Al", 0.7451, 0.3685, 0.0115], ["Ta", 0.1974, 0.9861, 0.7626], ["Ta", 0.1414, 0.8421, 0.3321], ["O", 0.0988, 0.2349, 0.4534], ["O", 0.9579, 0.2787, 0.2589], ["O", 0.7346, 0.089, 0.8764], ["O", 0.4328, 0.8873, 0.9578], ["Ta", 0.4201, 0.6198, 0.6253], ["O", 0.4675, 0.018, 0.581], ["N", 0.112, 0.9775, 0.4134], ["Ta", 0.0449, 0.7839, 0.8852], ["O", 0.221, 0.0722, 0.6053], ["N", 0.5785, 0.5713, 0.6212], ["O", 0.3414, 0.2922, 0.095], ["O", 0.1657, 0.8844, 0.1669], ["Al", 0.444, 0.8942, 0.6624], ["O", 0.3449, 0.6114, 0.4823], ["O", 0.7237, 0.2385, 0.2618], ["O", 0.3514, 0.0585, 0.1011], ["O", 0.1298, 0.2797, 0.9459], ["O", 0.5149, 0.1222, 0.9346], ["O", 0.3047, 0.8269, 0.3728], ["O", 0.5544, 0.3913, 0.4293], ["O", 0.8171, 0.9035, 0.7952], ["O", 0.2025, 0.1978, 0.2683], ["O", 0.3041, 0.8783, 0.7088], ["O", 0.377, 0.4418, 0.6368], ["O", 0.0657, 0.0968, 0.7765], ["O", 0.4925, 0.2104, 0.2818]]}, "structure_after_r2scan": {"lattice_angstrom": [[11.631, 0.098, 0.116], [0.098, 11.651, 0.359], [0.116, 0.359, 11.601]], "sites_fractional": [["O", 0.6237, 0.3835, 0.1094], ["Ta", 0.4581, 0.787, 0.3786], ["Ta", 0.0688, 0.255, 0.8067], ["O", 0.4616, 0.7403, 0.223], ["Ta", 0.3532, 0.1675, 0.2161], ["O", 0.1439, 0.5194, 0.5635], ["O", 0.381, 0.2104, 0.502], ["Ta", 0.8676, 0.1632, 0.179], ["O", 0.9981, 0.8626, 0.2293], ["O", 0.0065, 0.6339, 0.977], ["Ta", 0.1873, 0.5566, 0.401], ["O", 0.0482, 0.8726, 0.7366], ["O", 0.6703, 0.6702, 0.8265], ["O", 0.6482, 0.3274, 0.895], ["O", 0.8552, 0.2608, 0.5057], ["Ta", 0.2265, 0.3824, 0.0308], ["O", 0.2608, 0.6195, 0.2551], ["N", 0.0588, 0.4605, 0.8092], ["Ta", 0.3241, 0.6163, 0.8908], ["O", 0.7746, 0.495, 0.5371], ["O", 0.2908, 0.5384, 0.0498], ["Ta", 0.7846, 0.952, 0.9648], ["O", 0.4727, 0.2226, 0.7361], ["O", 0.9352, 0.6975, 0.7841], ["N", 0.9242, 0.2905, 0.7423], ["O", 0.8261, 0.4792, 0.9734], ["O", 0.0427, 0.4846, 0.3595], ["O", 0.5262, 0.9329, 0.3753], ["O", 0.2425, 0.4074, 0.3688], ["O", 0.6889, 0.2604, 0.6796], ["Ta", 0.618, 0.1935, 0.8319], ["Ta", 0.8156, 0.3455, 0.6378], ["Ta", 0.5453, 0.7838, 0.8978], ["N", 0.936, 0.8692, 0.9891], ["O", 0.7895, 0.7492, 0.6109], ["O", 0.4529, 0.6575, 0.9982], ["O", 0.4473, 0.6816, 0.7882], ["Ta", 0.0934, 0.3378, 0.318], ["O", 0.5533, 0.8751, 0.7613], ["Ta", 0.8106, 0.1117, 0.466], ["O", 0.2972, 0.0655, 0.8611], ["O", 0.5814, 0.669, 0.4017], ["O", 0.1336, 0.3989, 0.156], ["O", 0.6684, 0.8438, 0.9864], ["O", 0.1402, 0.9112, 0.9342], ["Ta", 0.1942, 0.1018, 0.4544], ["Ta", 0.4915, 0.0796, 0.4438], ["O", 0.8624, 0.0632, 0.327], ["O", 0.819, 0.4988, 0.7414], ["Ta", 0.8878, 0.8652, 0.6717], ["Ta", 0.9305, 0.5451, 0.8695], ["O", 0.287, 0.454, 0.8679], ["Ta", 0.1896, 0.4686, 0.7098], ["O", 0.3414, 0.061, 0.363], ["N", 0.2029, 0.2961, 0.7038], ["Ta", 0.3961, 0.6066, 0.1663], ["O", 0.1997, 0.7109, 0.9022], ["O", 0.0125, 0.0918, 0.1139], ["Ta", 0.6429, 0.5208, 0.4428], ["O", 0.6471, 0.114, 0.4682], ["O", 0.71, 0.4772, 0.3015], ["N", 0.8636, 0.9965, 0.573], ["O", 0.1065, 0.7089, 0.4004], ["O", 0.449, 0.7781, 0.5618], ["Ta", 0.6136, 0.3502, 0.2654], ["Ta", 0.7166, 0.6199, 0.687], ["O", 0.4731, 0.4863, 0.2314], ["O", 0.2742, 0.6148, 0.7177], ["Al", 0.4009, 0.0279, 0.9671], ["O", 0.793, 0.0281, 0.1003], ["Ta", 0.0533, 0.9405, 0.0946], ["Ta", 0.3614, 0.2801, 0.6409], ["O", 0.8256, 0.2556, 0.052], ["Al", 0.7332, 0.3675, 0.0082], ["Ta", 0.1951, 0.9861, 0.7761], ["Ta", 0.141, 0.8513, 0.3239], ["O", 0.0935, 0.2324, 0.4568], ["O", 0.9655, 0.2673, 0.2517], ["O", 0.741, 0.0915, 0.8719], ["O", 0.4371, 0.8827, 0.96], ["Ta", 0.4168, 0.6177, 0.6174], ["O", 0.4598, 0.0115, 0.5847], ["N", 0.1101, 0.9788, 0.4139], ["Ta", 0.0382, 0.7788, 0.8921], ["O", 0.2097, 0.0655, 0.6161], ["N", 0.5769, 0.5691, 0.6182], ["O", 0.3431, 0.294, 0.0974], ["O", 0.1967, 0.9028, 0.1663], ["Al", 0.4391, 0.8832, 0.6664], ["O", 0.3484, 0.6129, 0.4713], ["O", 0.7309, 0.2392, 0.2679], ["O", 0.3648, 0.0598, 0.1104], ["O", 0.1289, 0.2812, 0.9572], ["O", 0.5184, 0.1154, 0.9348], ["O", 0.3048, 0.8301, 0.3682], ["O", 0.558, 0.3889, 0.4345], ["O", 0.809, 0.9019, 0.7984], ["O", 0.2042, 0.1995, 0.2742], ["O", 0.3017, 0.877, 0.7267], ["O", 0.374, 0.4397, 0.6352], ["O", 0.0661, 0.0985, 0.8009], ["O", 0.4949, 0.2098, 0.2868]]}, "run_times": ["r²SCAN and HSE06 on the channel's crystal in our DFT code (8 atoms): 8 s on 16 vCPUs (Intel Xeon).", "melt, quench and vibrations of the glass with PET-MAD, 6 runs (102 atoms): 1,990 to 2,367 s each on 4 vCPUs (AMD EPYC).", "r²SCAN relaxation of the glass in our DFT code, 6 runs (102 atoms): 331 to 698 s each on 16 vCPUs (Intel Xeon).", "levels of the glass in our DFT code, once with HSE06 and twice with dielectric-dependent PBE0, 6 runs (102 atoms): 320 to 874 s each on 16 vCPUs (Intel Xeon).", "melt and quench of the insulator on the channel with PET-MAD, 10 runs (278 atoms): 558 to 1,229 s each on 16 vCPUs (AMD EPYC, Intel Xeon).", "r²SCAN relaxation of the stack in our DFT code, 10 runs (374 atoms): 232 to 810 s each on 16 vCPUs (Intel Xeon)."]}